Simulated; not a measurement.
{"formula": "Ti6BSb2", "space_group": "P-62m", "property": "relaxed structure and formation energy", "method": {"name": "r²SCAN", "program": "dft", "known_error": "On compounds other than oxides and halides in our tests, it missed measured formation enthalpies by 0.06 eV per atom and volumes by 1.6% on average. Its competing phases and elements may have used any of our builds. Put on one zero, their energies agreed within 0.13 meV per atom in nine of ten, but about one magnetic run in fifty ended in another state."}, "notes": ["A learned potential took the relaxation's first steps, and DFT finished it. No distortion of lower symmetry was looked for, except any that an order of spins or orbitals brings, so the crystal may be unstable against one.", "The values with spin–orbit coupling rest on a further run, with no atom moved. All the others leave it out.", "The hull is built from a list of measured and predicted phases of these elements, in the same method. Most of those were relaxed by a learned potential and then loosely by DFT, which in a few left the potential's cell as it was.", "In our tests the cohesive energies of 22 transition metals missed by 0.4 eV per atom on average, and a compound carries its elements' errors in proportion.", "The states at the Fermi level are averaged over about 0.1 eV.", "A label such as Ti1 counts that element's sites, in the structure's order.", "The formation energy is relative to ω-Ti (lower in r²SCAN than its usual form), α-rhombohedral B and rhombohedral Sb.", "Our list of phases has no other structure of this formula, so none was compared."], "structure": {"cell": {"a": 7.001, "c": 3.533}, "sites": [["Ti", "3f", 0.3756, 0, 0], ["Ti", "3g", 0.777, 0, 0.5], ["B", "1a", 0, 0, 0], ["Sb", "2d", "1/3", "2/3", 0.5]], "relaxed_in": "r²SCAN", "before_relaxation": {"source": "a calculated one, made by putting other elements into a structure from the Materials Project or the Crystallography Open Database and relaxing it with the learned potential PET-OMat", "space_group": "P-62m", "cell": {"a": 7.048, "c": 3.524}, "sites": [["Ti", "3f", 0.3732, 0, 0], ["Ti", "3g", 0.7776, 0, 0.5], ["B", "1a", 0, 0, 0], ["Sb", "2d", "1/3", "2/3", 0.5]]}}, "values": {"formation_energy_eV_per_atom": -0.6, "energy_above_hull_meV_per_atom": 0, "cohesive_energy_eV_per_atom": 4.98, "band_gap_eV": 0.0, "states_at_fermi_level_per_eV_per_atom": 0.38, "unenhanced_sommerfeld_coefficient_mJ_per_K2_per_mol_of_atoms": 0.9, "density_g_per_cm3": 6.0, "volume_Å3_per_atom": 16.66, "magnetic_order": "none", "formation_energy_with_spin_orbit_eV_per_atom": -0.6, "band_gap_with_spin_orbit_eV": 0.0, "states_at_fermi_level_with_spin_orbit_per_eV_per_atom": 0.38, "dimensions_of_bonding": 3, "is_polar": false, "nearest_neighbours_Å": {"Ti–B": 2.36, "Ti–Sb": 2.8}, "neighbours": {"Ti1": "1 B at 2.63 Å, 4 Sb at 2.82 Å and 6 Ti (4 at 2.89 and 2 at 3.32 Å)", "Ti2": "2 B at 2.36 Å (97° apart), 8 Ti (2 at 2.70, 4 at 2.89 and 2 at 3.32 Å) and 2 Sb at 2.80 Å", "B": "9 Ti (6 at 2.36 and 3 at 2.63 Å) [BTi₉ tricapped trigonal prism]", "Sb": "9 Ti (3 at 2.80 and 6 at 2.82 Å)"}, "shortest_distances_of_other_pairs_Å": {"Sb–Sb": 3.53}, "lowest_mixture_of_other_formulas": [{"formula": "Ti3Sb", "space_group": "Pm-3n", "share_of_atoms": 0.444, "formation_energy_eV_per_atom": -0.444, "structure_is_from": "the Materials Project"}, {"formula": "Ti2Sb", "space_group": "Cmce", "share_of_atoms": 0.333, "formation_energy_eV_per_atom": -0.551, "structure_is_from": "our own calculations"}, {"formula": "TiB", "space_group": "Pnma", "share_of_atoms": 0.222, "formation_energy_eV_per_atom": -0.893, "structure_is_from": "the Materials Project"}], "energy_above_that_mixture_meV_per_atom": -21}, "notes_on_the_results": {"notes": ["The relaxed crystal is itself among the listed phases, one from OQMD.", "No lower state came from starting with parallel or opposed spins."]}, "run_times": {"relaxation_and_ground_state": ["The learned potential PET-MAD, first guess at the structure, which DFT may not use (9 atoms): 14 s on 4 vCPUs (Intel Xeon).", "r²SCAN single point, 9 runs: from 7 s (9 atoms, 250 k-points, light settings) to 79 s (18 atoms, 180 k-points, spin-polarised, light settings) on 4 vCPUs, summing to 3.5 min.", "r²SCAN single point, 3 runs (spin-polarised, light settings): from 4 s (9 atoms, 250 k-points) to 28 s (18 atoms, 180 k-points) on 16 vCPUs (AMD EPYC), summing to 51 s.", "r²SCAN relaxation (9 atoms, 297 k-points, 6 steps): 23 s on 4 vCPUs (Intel Xeon 6975P-C).", "r²SCAN single point with band energies (9 atoms, 396 k-points, bands at 158 k-points): 17 s on 4 vCPUs (AMD EPYC 9R45).", "r²SCAN single point with density of states (9 atoms, 128 k-points, 1,024-point k-mesh for the density of states): 14 s on 4 vCPUs (Intel Xeon Platinum 8375C).", "r²SCAN+SOC single point with density of states (9 atoms, 128 k-points, 1,024-point k-mesh for the density of states): 37 s on 4 vCPUs (AMD EPYC 9R45).", "Together these used 35 vCPU-minutes."]}}